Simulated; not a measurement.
{"material": "Lu on InGaP₂(001)", "family": "semiconductors under one contact", "design": {"semiconductor": "InGaP2", "face": "(001)", "contact": "Lu"}, "name": "Lu on InGaP₂(001)", "semiconductor": "InGaP2", "semiconductor_face": "(001)", "contact": "Lu", "contact_structure": "hcp", "contact_space_group": "P6_3/mmc", "spin": "none, so any magnetic order is left out", "terminating_element": null, "segregated_element": null, "method": "Periodic cells of alternating semiconductor and contact, each with two interfaces and its own orientation of the contact, which takes the strain. The learned potential PET-MAD chose each cell's endings and arrangement. Our DFT code then relaxed all but the semiconductor's middle in r²SCAN (PAW, 480 eV). A barrier joins r²SCAN's Fermi level to the bulk's HSE06 band edges through the electrostatic potential in that middle, with spin–orbit coupling in the valence edge. It and the interface energy are means of the cell's two interfaces. The interface energy is against the bulk semiconductor and the strained contact, whose strain energy is the learned potential's, at the chemical potentials given, which are in the middle of any range that is left free, and against the pure element for any added atoms. That with no reservoir has each cell at the potentials that favour it least, of those that the two crystals allow with the difference between the two mixed elements held as given. A relaxation has settled once its forces are under 0.12 eV/Å and the next step promises under 0.03 eV, or once they are under 0.35 eV/Å and two steps have gained under 0.03 eV.", "check_against_measurements": {"summary": "The calculated electron barriers were compared with 84 published values, for cleanly laid metals and a few silicides on 16 semiconductors, and their difference between two semiconductors under one contact was 0.42 eV off (root mean square), or 0.38 eV without two partly finished cases. Diamond, SiC, GaN and ZnO were then set aside, as their barriers had been 0.6 to 1.2 eV off in separate checks of changing the contact, and on the other eleven it was 0.30 eV off, against 0.58 eV for predicting none, with barriers that were 0.16 eV too low on average, and nearly 0.4 eV on ZnS, ZnTe and CdTe. The difference between two contacts on one III–V crystal was worse than predicting none, and so was that between two nitrides or other such compounds on Si or Ge. On Ge, counting a later comparison, six of the seven contacts that were calculated under 0.35 eV measure 0.49 to 0.60. The ordered alloys, InAs, GaSb, AlSb, AlP, BP, BAs, BeTe, CdSe, the polar faces of CdS, compound contacts on any of these but Si and Ge, hole barriers, interface energies and the effect of changing the face are unchecked.", "properties": {"electron barrier": {"bar": "missed, with an error in a change of 0.42 eV, against a bar of 0.40 and 1.50 for predicting no change, once two partly finished cases are counted", "least_change_taken_as_resolved": "0.45 eV"}}, "failed": {"a barrier's change between two contacts on one III–V crystal": "an error in a change of 0.22 eV, against a bar of 0.40 and 0.17 for predicting no change", "a barrier's change between two nitrides or other such compounds on Si or Ge": "an error in a change of 0.36 eV, against a bar of 0.40 and 0.26 for predicting no change"}}, "known_limit": "Where our DFT code holds a lanthanide's 4f shell in the core, it uses pslibrary's PAW files with an added f projector. That projector was set by agreement with VASP, so a repeat in VASP isn't wholly independent.", "notes": ["the 4f electrons of Lu are held in the core, as for a trivalent atom", "every interface is clean and at 0 K; the search lets the outer 3 to 4 Å of each crystal mix, which for a reactive metal can take up most or all of the contact, as that may be only 11 Å thick", "the search is short and can miss the lowest arrangement, and the barriers have no image lowering or band bending", "the k-mesh is shifted to leave out the zone's centre, so states at a band's very edge aren't sampled; a negative barrier means that the Fermi level lies in the band, and its size is rough", "VASP supplied the band edges' small steps from the k-mesh to the true extrema, and the spin–orbit shift", "the two mixed elements' chemical potentials differ as the energies of formation of InP and GaP do, or as nearly as the contact allows", "InGaP₂ is an ordered crystal, which stands for the alloy with equal parts"], "caution": "Some of these results are doubtful; see the notes after them.", "electron_barrier_eV": 0.46, "hole_barrier_eV": 1.27, "hse06_band_gap_eV": 1.73, "interface_energy_J_per_m2": -3.4, "interface_energy_with_no_reservoir_J_per_m2": -3.2, "values_are": "means over the cells", "cells_without_a_result": 0, "barrier_standard_error_eV": 0.14, "barrier_standard_error_is": "from the 0.14 eV by which such a contact's cells usually scatter", "chemical_potentials_against_the_elements_eV": {"In": -0.35, "Ga": -0.64, "P": -0.35, "Lu": 0.0}, "cells": [{"contact_face": "(10-10)", "contact_strains_percent": [6.7, -6.4], "area_angstrom2": 96.1, "formula": "Ga24In24Lu49P55", "electron_barrier_eV": 0.46, "hole_barrier_eV": 1.27, "interface_energy_J_per_m2": -3.4, "rough_electron_barriers_at_the_semiconductors_upper_and_lower_faces_from_the_field_in_its_middle_eV": [0.37, 0.55], "depth_of_the_deepest_atom_whose_bonding_differs_from_the_bulks_angstrom": 4.0, "k_mesh": [4, 4, 1], "largest_force_eV_per_angstrom": 0.103, "relaxation_settled": true, "thickest_mixed_layer_angstrom": 6.8, "contact_atoms": 49, "contact_atoms_over_3.6_angstrom_from_the_semiconductors": 3, "structure_from_the_learned_potential": {"lattice_angstrom": [[4.002, 8.004, 0.0], [-8.004, 8.004, 0.0], [0.324, -6.639, 37.325]], "species": ["P", "Lu", "Lu", "Lu", "P", "P", "Lu", "Lu", "Lu", "Lu", "Lu", "P", "P", "P", "In", "In", "Lu", "P", "Lu", "Lu", "Lu", "Lu", "In", "In", "P", "In", "Lu", "In", "P", "P", "P", "P", "P", "Ga", "Ga", "Ga", "Ga", "Ga", "Ga", "P", "P", "P", "P", "P", "P", "In", "In", "In", "In", "In", "In", "P", "P", "P", "P", "P", "P", "Ga", "Ga", "Ga", "Ga", "Ga", "Ga", "P", "P", "P", "P", "P", "P", "In", "In", "In", "In", "In", "In", "P", "P", "P", "P", "P", "P", "Ga", "Ga", "Ga", "Ga", "Ga", "Ga", "P", "P", "P", "P", "P", "P", "In", "In", "In", "In", "In", "In", "P", "P", "P", "P", "P", "Lu", "Lu", "Lu", "Lu", "Lu", "Lu", "P", "P", "P", "Ga", "Lu", "Ga", "P", "Lu", "Ga", "Ga", "P", "Lu", "Lu", "Lu", "Lu", "Lu", "P", "Lu", "Lu", "Ga", "P", "Ga", "Lu", "Lu", "Lu", "Lu", "Lu", "Lu", "Lu", "Lu", "Lu", "Lu", "Lu", "Lu", "Lu", "Lu", "Lu", "Lu", "Lu", "Lu", "Lu", "Lu"], "cartesian_positions_angstrom": [[-1.155, 1.781, -15.631], [3.49, 7.144, -14.804], [-3.647, 10.645, -14.303], [-1.309, 4.512, -14.533], [-1.102, 10.224, -15.211], [0.533, 6.775, -14.241], [-2.085, 7.778, -14.491], [0.453, 1.908, -13.454], [0.979, 9.426, -13.568], [1.984, 4.668, -13.044], [-5.607, 7.34, -12.888], [-3.256, 13.114, -13.248], [-5.139, 9.973, -12.24], [-3.044, 6.239, -12.524], [-1.508, 3.336, -11.557], [3.109, 7.9, -11.697], [-0.686, 12.107, -12.861], [-1.639, 9.567, -12.242], [-0.301, 6.99, -11.59], [-3.324, 11.502, -10.872], [-6.502, 9.695, -10.035], [-3.205, 8.163, -10.353], [2.066, 5.159, -10.079], [-5.882, 6.227, -10.021], [-0.593, 8.642, -9.346], [-1.903, 5.346, -9.582], [1.963, 8.074, -8.865], [-0.236, 11.192, -9.704], [-4.184, 10.125, -8.579], [0.236, 5.686, -8.237], [-3.978, 14.019, -8.428], [-0.344, 1.976, -8.222], [-3.927, 6.279, -8.293], [-3.976, 4.086, -7.173], [-3.96, 8.27, -7.078], [-3.951, 12.027, -7.071], [0.126, 0.027, -6.934], [0.031, 3.828, -6.832], [-0.252, 7.771, -7.104], [-1.956, 12.008, -5.763], [-5.917, 8.011, -5.711], [-5.916, 11.978, -5.688], [1.925, 7.978, -5.81], [-2.041, 4.019, -5.699], [-2.055, 8.024, -5.693], [-2.001, 10.005, -4.164], [-6.003, 6.003, -4.164], [-6.003, 10.005, -4.164], [2.001, 6.003, -4.164], [-2.001, 2.001, -4.164], [-2.001, 6.003, -4.164], [0.0, 10.005, -2.616], [-4.002, 6.003, -2.616], [-4.002, 10.005, -2.616], [-4.002, 14.007, -2.616], [0.0, 2.001, -2.616], [0.0, 6.003, -2.616], [-4.002, 4.002, -1.308], [-4.002, 8.004, -1.308], [-4.002, 12.006, -1.308], [0.0, 0.0, -1.308], [0.0, 4.002, -1.308], [0.0, 8.004, -1.308], [-2.001, 12.006, 0.0], [-6.003, 8.004, 0.0], [-6.003, 12.006, 0.0], [2.001, 8.004, 0.0], [-2.001, 4.002, 0.0], [-2.001, 8.004, 0.0], [-2.001, 10.005, 1.549], [-6.003, 6.003, 1.549], [-6.003, 10.005, 1.549], [2.001, 6.003, 1.549], [-2.001, 2.001, 1.549], [-2.001, 6.003, 1.549], [0.0, 10.005, 3.098], [-4.002, 6.003, 3.098], [-4.002, 10.005, 3.098], [-4.002, 14.007, 3.098], [0.0, 2.001, 3.098], [0.0, 6.003, 3.098], [-4.002, 4.002, 4.406], [-4.002, 8.004, 4.406], [-4.002, 12.006, 4.406], [0.0, 0.0, 4.406], [0.0, 4.002, 4.406], [0.0, 8.004, 4.406], [-1.997, 12.079, 5.76], [-6.014, 7.888, 5.791], [-6.03, 12.015, 5.634], [1.994, 8.035, 5.66], [-1.968, 3.994, 5.799], [-1.972, 7.906, 5.739], [-6.21, 10.009, 7.094], [-1.959, 9.986, 7.122], [2.461, 6.022, 7.054], [-2.052, 1.919, 7.3], [-1.594, 5.968, 7.391], [-2.73, 13.929, 7.42], [-4.106, 10.184, 8.545], [-0.19, 9.637, 8.98], [0.054, 1.891, 9.107], [0.794, 5.892, 8.976], [-3.269, 5.801, 9.343], [-4.962, 7.995, 9.803], [-5.576, 11.951, 9.972], [-2.281, 3.275, 10.129], [-2.227, 10.721, 10.437], [3.028, 7.436, 10.07], [-0.978, 7.111, 10.507], [-3.09, 13.46, 10.142], [-3.14, 8.445, 11.648], [1.955, 9.107, 11.815], [1.664, 5.344, 12.624], [-3.713, 5.754, 12.098], [-6.698, 7.323, 11.847], [-1.123, 4.572, 12.155], [0.49, 2.242, 12.103], [-4.672, 10.345, 12.411], [0.338, 7.752, 12.945], [-0.991, 11.46, 12.717], [-3.456, 12.84, 12.865], [-2.542, 2.767, 13.815], [-2.085, 9.186, 13.954], [3.154, 7.776, 13.912], [-0.574, 5.598, 14.616], [-3.208, 6.433, 14.665], [-5.436, 8.092, 14.119], [-1.067, 12.508, 15.139], [0.337, 8.346, 15.413], [-3.19, 14.115, 15.417], [0.386, 2.282, 15.086], [-1.842, 1.684, 16.974], [-2.719, 4.776, 17.174], [-3.551, 7.808, 16.887], [-4.53, 11.045, 15.99], [2.368, 6.305, 16.626], [0.434, 3.842, 17.636], [-0.505, 7.115, 17.96], [-1.125, 10.243, 17.597], [-6.156, 5.314, 17.931], [-6.85, 8.484, 17.361], [-2.47, 3.088, 19.953], [-3.354, 6.334, 20.014], [-4.047, 9.615, 19.397], [-4.965, 12.712, 19.44], [2.345, 7.84, 19.65], [0.132, 5.595, 20.759], [-0.862, 8.84, 20.837], [-1.992, 11.867, 20.876], [-6.554, 7.009, 20.646], [0.833, 2.129, 20.495]]}, "structure_relaxed_in_r2scan": {"lattice_angstrom": [[4.002, 8.004, 0.0], [-8.004, 8.004, 0.0], [0.352, -6.54, 37.461]], "species": ["P", "Lu", "Lu", "Lu", "P", "P", "Lu", "Lu", "Lu", "Lu", "Lu", "P", "P", "P", "In", "In", "Lu", "P", "Lu", "Lu", "Lu", "Lu", "In", "In", "P", "In", "Lu", "In", "P", "P", "P", "P", "P", "Ga", "Ga", "Ga", "Ga", "Ga", "Ga", "P", "P", "P", "P", "P", "P", "In", "In", "In", "In", "In", "In", "P", "P", "P", "P", "P", "P", "Ga", "Ga", "Ga", "Ga", "Ga", "Ga", "P", "P", "P", "P", "P", "P", "In", "In", "In", "In", "In", "In", "P", "P", "P", "P", "P", "P", "Ga", "Ga", "Ga", "Ga", "Ga", "Ga", "P", "P", "P", "P", "P", "P", "In", "In", "In", "In", "In", "In", "P", "P", "P", "P", "P", "Lu", "Lu", "Lu", "Lu", "Lu", "Lu", "P", "P", "P", "Ga", "Lu", "Ga", "P", "Lu", "Ga", "Ga", "P", "Lu", "Lu", "Lu", "Lu", "Lu", "P", "Lu", "Lu", "Ga", "P", "Ga", "Lu", "Lu", "Lu", "Lu", "Lu", "Lu", "Lu", "Lu", "Lu", "Lu", "Lu", "Lu", "Lu", "Lu", "Lu", "Lu", "Lu", "Lu", "Lu", "Lu"], "cartesian_positions_angstrom": [[-1.123, 1.748, -15.695], [3.54, 7.118, -14.838], [-3.603, 10.708, -14.318], [-1.36, 4.503, -14.531], [-1.107, 10.189, -15.237], [0.506, 6.733, -14.26], [-2.09, 7.767, -14.559], [0.43, 1.909, -13.487], [0.991, 9.378, -13.638], [2.023, 4.71, -13.014], [-5.588, 7.392, -12.842], [-3.211, 13.14, -13.23], [-5.145, 10.051, -12.253], [-3.052, 6.259, -12.534], [-1.526, 3.247, -11.6], [3.124, 7.947, -11.718], [-0.671, 12.097, -12.791], [-1.626, 9.531, -12.282], [-0.335, 7.021, -11.604], [-3.344, 11.568, -10.807], [-6.514, 9.71, -10.052], [-3.19, 8.192, -10.342], [2.012, 5.177, -10.061], [-5.831, 6.285, -10.007], [-0.601, 8.649, -9.314], [-1.944, 5.337, -9.678], [1.97, 8.082, -8.89], [-0.22, 11.192, -9.675], [-4.176, 10.139, -8.568], [0.19, 5.697, -8.242], [-3.978, 14.011, -8.451], [-0.332, 1.953, -8.19], [-3.911, 6.256, -8.276], [-3.983, 4.065, -7.154], [-3.961, 8.254, -7.09], [-3.964, 12.046, -7.074], [0.123, 0.006, -6.919], [0.027, 3.833, -6.844], [-0.241, 7.764, -7.089], [-1.974, 12.013, -5.748], [-5.913, 8.009, -5.703], [-5.928, 11.98, -5.682], [1.93, 7.983, -5.789], [-2.037, 4.015, -5.688], [-2.061, 8.025, -5.689], [-2.001, 10.005, -4.164], [-6.003, 6.003, -4.164], [-6.003, 10.005, -4.164], [2.001, 6.003, -4.164], [-2.001, 2.001, -4.164], [-2.001, 6.003, -4.164], [0.0, 10.005, -2.616], [-4.002, 6.003, -2.616], [-4.002, 10.005, -2.616], [-4.002, 14.007, -2.616], [0.0, 2.001, -2.616], [0.0, 6.003, -2.616], [-4.002, 4.002, -1.308], [-4.002, 8.004, -1.308], [-4.002, 12.006, -1.308], [0.0, 0.0, -1.308], [0.0, 4.002, -1.308], [0.0, 8.004, -1.308], [-2.001, 12.006, 0.0], [-6.003, 8.004, 0.0], [-6.003, 12.006, 0.0], [2.001, 8.004, 0.0], [-2.001, 4.002, 0.0], [-2.001, 8.004, 0.0], [-2.001, 10.005, 1.549], [-6.003, 6.003, 1.549], [-6.003, 10.005, 1.549], [2.001, 6.003, 1.549], [-2.001, 2.001, 1.549], [-2.001, 6.003, 1.549], [0.0, 10.005, 3.098], [-4.002, 6.003, 3.098], [-4.002, 10.005, 3.098], [-4.002, 14.007, 3.098], [0.0, 2.001, 3.098], [0.0, 6.003, 3.098], [-4.002, 4.002, 4.406], [-4.002, 8.004, 4.406], [-4.002, 12.006, 4.406], [0.0, 0.0, 4.406], [0.0, 4.002, 4.406], [0.0, 8.004, 4.406], [-2.0, 12.09, 5.74], [-6.02, 7.903, 5.781], [-6.03, 12.01, 5.626], [1.992, 8.035, 5.655], [-1.967, 3.986, 5.795], [-1.974, 7.908, 5.73], [-6.247, 10.017, 7.126], [-1.978, 9.994, 7.113], [2.47, 6.012, 7.053], [-2.069, 1.911, 7.321], [-1.598, 5.963, 7.396], [-2.716, 13.937, 7.428], [-4.117, 10.227, 8.517], [-0.228, 9.632, 8.962], [0.022, 1.898, 9.115], [0.81, 5.911, 8.969], [-3.26, 5.793, 9.338], [-4.927, 7.995, 9.761], [-5.534, 11.993, 9.99], [-2.341, 3.262, 10.149], [-2.248, 10.762, 10.402], [3.036, 7.431, 10.019], [-0.966, 7.155, 10.503], [-3.101, 13.456, 10.136], [-3.123, 8.472, 11.62], [1.926, 9.082, 11.78], [1.664, 5.363, 12.654], [-3.648, 5.768, 12.092], [-6.679, 7.292, 11.797], [-1.118, 4.557, 12.145], [0.476, 2.229, 12.069], [-4.669, 10.322, 12.328], [0.324, 7.749, 12.975], [-0.944, 11.463, 12.658], [-3.445, 12.833, 12.89], [-2.515, 2.737, 13.783], [-2.1, 9.183, 13.941], [3.141, 7.726, 13.83], [-0.618, 5.582, 14.626], [-3.197, 6.459, 14.635], [-5.423, 8.092, 14.124], [-1.075, 12.542, 15.087], [0.279, 8.347, 15.467], [-3.191, 14.133, 15.449], [0.331, 2.119, 15.078], [-1.826, 1.686, 16.965], [-2.756, 4.78, 17.173], [-3.522, 7.851, 16.845], [-4.549, 11.024, 15.98], [2.351, 6.371, 16.588], [0.444, 3.849, 17.651], [-0.496, 7.049, 18.022], [-1.07, 10.239, 17.616], [-6.122, 5.283, 17.973], [-6.85, 8.441, 17.425], [-2.406, 3.14, 20.017], [-3.378, 6.368, 20.058], [-4.029, 9.621, 19.417], [-4.947, 12.74, 19.484], [2.354, 7.886, 19.704], [0.194, 5.627, 20.852], [-0.825, 8.841, 20.87], [-1.937, 11.834, 20.969], [-6.575, 7.002, 20.768], [0.851, 2.187, 20.568]]}}], "notes_on_the_results": {"notes": ["in cell 1 the two interfaces together are rich in the semiconductor's anions, as the search could choose among a face's endings and add atoms; a real contact with fewer to draw on could have another barrier", "in its cell the two crystals have mixed, so the interface isn't abrupt: the barrier there is that of the mixed layer found, and not of the contact's own crystal and face, and the interface energy includes the heat of that reaction, as far as this thin cell and short search let it go", "the search could add or remove atoms at the chemical potentials given, as if from a reservoir, and the interface energy includes what that gained; had the two crystals been their only source, with pure elements left over or the alloy's proportions shifted, the same cells would give −3.20 J/m², or less if those elements reacted in turn", "along (001) this ordered alloy is a stack of pure planes, and the search tried only three of each face's four endings, so which parent compound's layer meets the contact, and a surplus of up to a plane, may come from that limit or from only a slight preference"]}, "run_times": ["structure search with the learned potential PET-MAD, 3 runs (138 to 152 atoms): 707 to 733 s each on 16 vCPUs (AMD EPYC).", "r²SCAN relaxation in our DFT code (152 atoms): 842 s on 16 vCPUs (AMD EPYC).", "r²SCAN single point in our DFT code (152 atoms): 798 s on 60 vCPUs (AMD EPYC)."]}